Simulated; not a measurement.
{"formula": "MnAl2Se2S2", "space_group": "C2", "property": "magnetic ground state among collinear orders", "method": {"name": "r²SCAN", "program": "dft", "known_error": "On insulators without a U in our tests, it told rightly whether a magnet has a net moment or is an antiferromagnet in 124 of 135, missed measured ordered moments by 0.4 μB on average, and gave an order to 9 of 22 that really have none. Its competing phases and elements may have used one too. Put on one zero, their energies agreed within 0.13 meV per atom in nine of ten, but about one magnetic run in fifty ended in another state."}, "notes": ["The moments are spins alone, and a site's is that within a sphere whose radius is about 0.4 of its atom's shortest bond."], "caution": "Some of these results are doubtful; see the notes after them.", "values": {"magnetic_order": "antiferromagnetic", "kind_of_order_is_decided_in_this_method": true, "net_moment_μB_per_formula_unit": 0.0, "site_moments_μB": {"Mn": [4.24, -4.24]}, "list_of_orders": [{"order": "the ground state's order (spins opposed in none of the Mn–Mn pairs at 5.54 Å, all at 5.65 Å and half at 6.55 Å)", "energy_meV_per_magnetic_atom": -4.5}, {"order": "spins opposed in all of the Mn–Mn pairs at 5.54 Å, none at 5.65 Å and half at 6.55 Å", "energy_meV_per_magnetic_atom": -4.5}, {"order": "spins opposed in all of the Mn–Mn pairs at 5.54 Å, all at 5.65 Å and none at 6.55 Å", "energy_meV_per_magnetic_atom": -2.9}, {"order": "spins opposed in none of the Mn–Mn pairs at 5.54 Å, none at 5.65 Å and all at 6.55 Å", "energy_meV_per_magnetic_atom": -2.2}, {"order": "parallel spins", "energy_meV_per_magnetic_atom": 0}]}, "structure": {"cell": {"a": 7.838, "b": 10.487, "c": 5.538, "beta": 133.85}, "sites": [["Mn", "2a", 0, 0, 0], ["Al", "2a", 0, 0.5057, 0], ["Al", "2b", 0, 0.2635, 0.5], ["Se", "4c", 0.2343, 0.6416, 0.4818], ["S", "4c", 0.2249, 0.3796, 0.9786]], "relaxed_in": "r²SCAN", "starting_structure": "a calculated one from the Open Quantum Materials Database"}, "ground_state": {"method": "r²SCAN", "program": "dft", "energy_above_hull_meV_per_atom": 5}, "notes_on_the_results": {"notes": ["By their coarse meshes of k-points, the list's energies can be several meV off.", "Spins are parallel out to 5.54 Å, and opposed in all of the Mn–Mn pairs at 5.65 Å and in half at 6.55 Å. The spins form alternating (110) layers, 5.0 Å apart.", "This is the lowest state found from six collinear starts. The list's distances and energies, per Mn, are from rougher runs with fewer k-points, on the structure relaxed from parallel spins. With the full k-points, and relaxed only where that promised a gain, this state lies 4.5 meV per Mn below parallel spins. Relaxing this order promised next to no gain, so its structure is the one to which the parallel start relaxed. The list leaves out further states, from −1.7 up.", "Without a U, the gap in r²SCAN of a compound with moments on an open d shell can be several times too narrow."]}}